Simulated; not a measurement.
{"formula": "Y2Ru2Si2C", "space_group": "C2/m", "property": "relaxed structure and formation energy", "method": {"name": "r²SCAN", "program": "dft", "known_error": "On alloys and other crystals with few anions or none in our tests, it missed measured formation enthalpies by 0.05 eV per atom and volumes by 1.5% on average. Its competing phases and elements may have used one too. Put on one zero, their energies agreed within 0.13 meV per atom in nine of ten, but about one magnetic run in fifty ended in another state."}, "notes": ["A learned potential took the relaxation's first steps, and DFT finished it. No distortion of lower symmetry was looked for, except any that an order of spins or orbitals brings, so the crystal may be unstable against one.", "The hull is built from a list of measured and predicted phases of these elements, in the same method. Most of those were relaxed by a learned potential and then loosely by DFT, which in a few left the potential's cell as it was.", "In our tests the cohesive energies of 22 transition metals missed by 0.4 eV per atom on average, and a compound carries its elements' errors in proportion.", "The states at the Fermi level are averaged over about 0.1 eV.", "Our list of phases has no other structure of this formula, so none was compared."], "structure": {"cell": {"a": 10.899, "b": 4.033, "c": 6.868, "beta": 128.9}, "sites": [["Y", "4i", 0.4371, 0, 0.1711], ["Ru", "4i", 0.2048, 0, 0.3085], ["Si", "4i", 0.1545, 0, 0.6058], ["C", "2a", 0, 0, 0]], "relaxed_in": "r²SCAN", "before_relaxation": {"source": "a calculated one, made by putting other elements into a structure from the Materials Project or the Crystallography Open Database and relaxing it with the learned potential PET-OMat", "space_group": "C2/m", "cell": {"a": 10.889, "b": 4.044, "c": 6.876, "beta": 128.85}, "sites": [["Y", "4i", 0.4355, 0, 0.169], ["Ru", "4i", 0.2055, 0, 0.3093], ["Si", "4i", 0.1515, 0, 0.6034], ["C", "2a", 0, 0, 0]]}}, "values": {"formation_energy_eV_per_atom": -0.851, "energy_above_hull_meV_per_atom": 0, "cohesive_energy_eV_per_atom": 6.25, "band_gap_eV": 0.0, "states_at_fermi_level_per_eV_per_atom": 0.42, "unenhanced_sommerfeld_coefficient_mJ_per_K2_per_mol_of_atoms": 0.98, "density_g_per_cm3": 6.34, "volume_Å3_per_atom": 16.78, "magnetic_order": "none", "dimensions_of_bonding": 3, "is_polar": false, "nearest_neighbours_Å": {"Ru–C": 1.88, "Ru–Si": 2.37, "Y–C": 2.63}, "neighbours": {"Y": "2 C at 2.63 Å (100° apart), 5 Si (2 at 3.05, 1 at 3.09 and 2 at 3.12 Å), 6 Ru at 3.16 to 3.30 Å and 1 Y at 3.38 Å [1 more Si at 3.69 Å]", "Ru": "1 C at 1.88 Å, 3 Si (2 at 2.37 and 1 at 2.42 Å), 2 Ru at 2.95 Å and 6 Y at 3.16 to 3.30 Å", "Si": "3 Ru (2 at 2.37 and 1 at 2.42 Å), 1 Si at 2.70 Å and 5 Y (2 at 3.05, 1 at 3.09 and 2 at 3.12 Å) [1 more Y at 3.69 Å]", "C": "2 Ru at 1.88 Å (180° apart) and 4 Y at 2.63 Å [CRu₂Y₄ octahedron, angles 80 to 100°]"}, "lowest_mixture_of_other_formulas": [{"formula": "YRu2Si2", "space_group": "I4/mmm", "share_of_atoms": 0.536, "formation_energy_eV_per_atom": -0.97, "structure_is_from": "the Materials Project"}, {"formula": "Y3C4", "space_group": "P4/mnc", "share_of_atoms": 0.25, "formation_energy_eV_per_atom": -0.475, "structure_is_from": "the Materials Project"}, {"formula": "YRuSi", "space_group": "P4/nmm", "share_of_atoms": 0.214, "formation_energy_eV_per_atom": -0.886, "structure_is_by_analogy": true}], "energy_above_that_mixture_meV_per_atom": -23}, "notes_on_the_results": {"notes": ["The formation energy is relative to hcp Y (ferromagnetic in r²SCAN, unlike the real metal; the moments lower it by about 40 meV per atom), hcp Ru, diamond Si and graphite.", "The relaxed crystal is itself among the listed phases, one from Alexandria.", "No lower state came from starting with parallel or opposed spins."]}, "run_times": {"relaxation_and_ground_state": ["The learned potential PET-MAD, first guess at the structure, which DFT may not use (7 atoms): 10 s on 4 vCPUs (Intel Xeon).", "r²SCAN single point, 8 runs (7 atoms): from 9 s (288 k-points, light settings) to 24 s (288 k-points, spin-polarised, light settings) on 4 vCPUs (AMD EPYC), summing to 2.0 min.", "r²SCAN single point, 4 runs (14 atoms, spin-polarised, light settings): from 11 s to 24 s (both of those: 160 k-points) on 16 vCPUs (AMD EPYC), summing to 62 s.", "r²SCAN relaxation (7 atoms, 360 k-points, 6 steps): 21 s on 16 vCPUs (AMD EPYC).", "r²SCAN single point with band energies (7 atoms, 360 k-points, bands at 505 k-points): 13 s on 16 vCPUs (AMD EPYC).", "Together these used 34 vCPU-minutes."]}}